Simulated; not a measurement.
{"formula": "BaSnO3", "space_group": "Pm-3m", "property": "lattice thermal conductivity", "of": {"temperature_K": 600}, "method": {"name": "the phonons' Boltzmann equation with three-phonon, four-phonon and isotope scattering, and wave-like tunnelling between branches, on forces from r²SCAN", "program": "The DFT code, phono3py 4.13 and FourPhonon 1.3, with our own scripts for the force constants", "known_error": "In our test of r²SCAN near 300 K on 7 crystals with such strongly damped phonons, it was typically a factor of 1.4 from the measured value, and mostly too low."}, "notes": ["The conductivity is a mean over directions, for the perfect lattice as it is at 0 K, whether or not that survives to this temperature.", "The force constants were fitted to the forces in 74 randomly displaced supercells, with Born charges found by perturbation theory with r²SCAN.", "The strongest bonds set the cubic forces' share, which says little of a loosely held atom.", "The carriers' medians are weighted by the heat that each mode carries, and that of the free path needn't be the product of the other two. These medians follow whichever modes still carry the heat, so more scattering can raise them.", "Branches are counted from the lowest at each wavevector.", "The phonons' mesh has 2,197 wavevectors, and a listed mode's share of the heat is that of all its equivalent wavevectors together. The modes nearest Γ also stand for the longer waves that the mesh misses, so their shares, and those of the lowest frequencies, depend on the mesh. The four-phonon rates are sampled at random, so the lifetime and share of a mode that is scattered mostly that way can be far off.", "Tunnelling between branches is in the conductivity, and is left out of the shares of the heat and of the medians.", "The grains' walls are taken to scatter every phonon.", "Wavevectors q are in the reciprocal axes of the conventional cell.", "The values leave out spin–orbit coupling.", "The remaining notes are on the crystal's structure and ground state.", "The gap of an oxide of Zn, Cd, In or tetravalent Sn in r²SCAN is often half the real one."], "caution": "Some of these results are doubtful; see the notes after them.", "values": {"conductivity_W_per_m_K": 4.0, "isotopically_pure_conductivity_W_per_m_K": 4.1, "conductivity_in_100_nm_grains_W_per_m_K": 3.4, "frequency_below_which_heat_is_carried_in_100_nm_grains_cm-1": {"50%": 134, "90%": 310}, "percent_of_heat_by_the_lowest_three_branches_in_100_nm_grains": 48, "lattice_thermal_diffusivity_mm2_per_s": 1.5, "isochoric_heat_capacity_MJ_per_m3_K": 2.78, "heat_carriers": {"median_free_path_nm": 6.5, "median_speed_km_per_s": 3.3, "median_lifetime_ps": 2.8, "percent_of_heat_capacity_that_carries_half_the_heat": 2.3}, "frequency_below_which_heat_is_carried_cm-1": {"50%": 90, "90%": 292}, "percent_of_heat_by_frequency_cm-1": {"0 to 100": 53, "100 to 200": 27, "200 to 300": 11, "300 to 400": 3, "400 to 500": 0, "500 to 600": 5, "over 600": 1}, "percent_of_heat_by_branch": {"1": 14, "2": 18, "3": 25, "4": 6, "5": 9, "6": 8, "7 to 15": 21}, "modes_that_carry_the_most_heat": [{"branch": 3, "at": "q = (1/13, 0, 0)", "equivalent_wavevectors": 6, "frequency_cm-1": 39, "speed_km_per_s": 6.0, "lifetime_ps": 22, "percent_of_heat": 6.4}, {"branch": 3, "at": "q = (1/13, 1/13, 0)", "equivalent_wavevectors": 12, "frequency_cm-1": 55, "speed_km_per_s": 5.9, "lifetime_ps": 11, "percent_of_heat": 5.5}, {"branch": 2, "at": "q = (1/13, 1/13, 0)", "equivalent_wavevectors": 12, "frequency_cm-1": 33, "speed_km_per_s": 3.6, "lifetime_ps": 19, "percent_of_heat": 3.3}, {"branch": 3, "at": "q = (2/13, 1/13, 0)", "equivalent_wavevectors": 24, "frequency_cm-1": 83, "speed_km_per_s": 5.0, "lifetime_ps": 6.0, "percent_of_heat": 3.3}, {"branch": 1, "at": "q = (1/13, 0, 0)", "equivalent_wavevectors": 6, "frequency_cm-1": 23, "speed_km_per_s": 3.7, "lifetime_ps": 28, "percent_of_heat": 3.0}, {"branch": 2, "at": "q = (1/13, 0, 0)", "equivalent_wavevectors": 6, "frequency_cm-1": 23, "speed_km_per_s": 3.7, "lifetime_ps": 28, "percent_of_heat": 3.0}, {"branch": 3, "at": "q = (1/13, 1/13, 1/13)", "equivalent_wavevectors": 8, "frequency_cm-1": 67, "speed_km_per_s": 5.8, "lifetime_ps": 9.7, "percent_of_heat": 2.7}, {"branch": 3, "at": "q = (2/13, 1/13, 1/13)", "equivalent_wavevectors": 24, "frequency_cm-1": 90, "speed_km_per_s": 4.8, "lifetime_ps": 4.6, "percent_of_heat": 2.2}], "heat_capacity_weighted_anharmonic_linewidth_percent_of_frequency": 5.5, "cubic_forces_at_classical_thermal_displacements_percent_of_harmonic": 20, "four_phonon_percent_of_heat_carrying_phonons_scattering": 20, "tunnelling_percent_of_conductivity": 10}, "structure": {"cell": {"a": 4.131}, "sites": [["Ba", "1a", 0, 0, 0], ["Sn", "1b", 0.5, 0.5, 0.5], ["O", "3c", 0, 0.5, 0.5]], "relaxed_in": "r²SCAN", "starting_structure": "a calculated one from the Open Quantum Materials Database"}, "measured": ["The measured thermal conductivity of the lattice is 13.2 W/(m K), at 300 K, by the 3ω method, on a single crystal (quoted by Chen et al., The Journal of Physical Chemistry C, 2018).", "Defects scatter too, so a real sample's value tends to lie below a perfect crystal's."], "ground_state": {"method": "r²SCAN", "program": "dft", "energy_above_hull_meV_per_atom": 0, "magnetic_order": "none"}, "notes_on_the_results": {"notes": ["The conductivity would be 28% higher without four-phonon scattering, and 2% lower in the relaxation-time approximation.", "Our own correction for the longest sound waves, which phono3py's mesh samples poorly, gives 9% of the conductivity.", "Tunnelling isn't calculated again for the mean values without four-phonon scattering, with one isotope of each element and in grains, but is held at 0.41 W/(m K).", "By the fitted force constants, the lowest optical mode at Γ is 131 cm⁻¹, with 55% of its kinetic energy on Ba, 30% on Sn and 16% on O; and the lowest mode of the waves that double the cell, at R, is 68 cm⁻¹, with 100% of its kinetic energy on O.", "At 600 K its phonons are strongly damped. Heat then also shifts their frequencies, which is left out, and can change the value by a third or more.", "A separate calculation of its harmonic spectrum, by frozen waves, found no imaginary mode at its own wavevectors.", "The remaining notes are on the crystal's structure and ground state.", "The crystal's relaxation began in space group Pnma with 20 atoms in the primitive cell, and ended within 0.03 Å of the higher symmetry of space group Pm-3m."]}, "run_times": {"this_property": ["Drawing of randomly displaced supercells: 1 s on 4 vCPUs (Intel Xeon).", "r²SCAN single point, 74 runs: from 9 s (20 atoms, 18 k-points) to 36 s (30 atoms, 18 k-points) on 4 vCPUs (AMD EPYC), summing to 24 min.", "r²SCAN single point, 4 runs (30 atoms): from 10 s (36 k-points) to 21 s (48 k-points) on 16 vCPUs (AMD EPYC), summing to 60 s.", "r²SCAN DFPT permittivity and Born charges with their ground state (5 atoms, 256 k-points, further k-points of its own for the field's response): 16 s on 4 vCPUs (AMD EPYC).", "phono3py and FourPhonon, phonon Boltzmann transport with three-phonon scattering and randomly sampled four-phonon processes, after a fit of force constants to given forces (5 atoms, 2,197 three-phonon q-points): 94 s on 16 vCPUs (AMD EPYC).", "Together these used 2.3 vCPU-hours."]}}